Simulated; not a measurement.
{"formula": "Ti4Pd5Ag", "space_group": "P4/mmm", "property": "orbital make-up of the electronic states", "method": {"name": "r²SCAN, with Löwdin's projections of the states", "program": "our DFT code", "known_error": "In our tests on 61 crystals, our DFT code and VASP agreed within 0.05 eV on a centre and 1 point on a share nine times in ten, but another choice of orbitals often changes a share by 10 to 60% of itself, and typically moves a centre by 0.1 eV, or by 0.3 for an early metal's d and 0.7 for a metal's p."}, "notes": ["Our DFT code projects the states on free atoms' orbitals, made orthogonal by Löwdin's method, and our own script averages over energy, so counts and shares are approximate.", "A shell's centre is the mean energy of the middle 80% of its filled states, over all its element's atoms, and its marks are the means around their 10% and 90% points. Its count includes its share of the bonds, so a formally empty shell has one too.", "Energies are from the Fermi level, and states are counted down to −12 eV, or −17 for Ti 3d. A shell may have gaps between its marks, so its centre is a mean and needn't be a level. Weight in a distant band can pull a mark far out, and the centre too.", "Densities of states are of both spins, and are converged to about 5%, except beside narrow peaks and in dips. Those at the Fermi level are averaged over about 0.1 eV, so beside a steep edge they take in its tail.", "The rest of the states lies in shells that aren't named, such as most elements' outer s, or in no orbital, as between the atoms. Most metals' empty p shells aren't projected on, so their neighbours' counts and shares take in part of that weight.", "The remaining notes are on the crystal's structure and ground state.", "r²SCAN can give a metal moments that are too large, or that the real one lacks, and can choose the wrong order."], "caution": "The crystal's structure or ground state is in some doubt; see the notes after the results.", "structure": {"cell": {"a": 2.854, "c": 19.152}, "sites": [["Ti", "2g", 0, 0, 0.0997], ["Ti", "2g", 0, 0, 0.2994], ["Pd", "1c", 0.5, 0.5, 0], ["Pd", "2h", 0.5, 0.5, 0.1993], ["Pd", "2h", 0.5, 0.5, 0.3925], ["Ag", "1b", 0, 0, 0.5]], "relaxed_in": "r²SCAN", "starting_structure": "a calculated one from the Alexandria database"}, "values": {"filled_shells": {"Ti 3d": {"electrons_per_atom": 2.8, "centre_eV": -1.87, "lower_mark_eV": -4.7, "upper_mark_eV": -0.2}, "Pd 4d": {"electrons_per_atom": 9.2, "centre_eV": -3.62, "lower_mark_eV": -5.0, "upper_mark_eV": -2.0}, "Ag 4d": {"electrons_per_atom": 9.9, "centre_eV": -4.53, "lower_mark_eV": -5.7, "upper_mark_eV": -2.7}}, "states_at_the_fermi_level_per_eV_per_atom": 0.83, "mean_states_per_eV_per_atom_in_ranges_from_the_fermi_level": {"−1.5 to 0 eV": 0.71, "−0.3 to 0 eV": 0.83, "0 to 0.3 eV": 0.76, "0 to 1.5 eV": 0.93}, "shares_at_the_fermi_level_percent": {"Ti 3d": 64, "Pd 4d": 18, "Ag 4d": 1, "the rest": 17}, "states_at_the_fermi_level_per_eV_per_atom_of_its_element": {"Ti 3d": 1.32, "Pd 4d": 0.31, "Ag 4d": 0.063}}, "ground_state": {"method": "r²SCAN", "program": "our DFT code", "energy_above_hull_meV_per_atom": 47, "magnetic_order": "antiferromagnetic", "kind_of_order_is_decided_in_this_method": false}, "notes_on_the_results": {"notes": ["Within 1.5 eV of the Fermi level the density of states, per eV and atom and averaged over about 0.1 eV, is highest (1.18) at +1.05 eV. Within 1.5 eV of the Fermi level it is lowest (0.43) at the lower end of that range.", "The remaining notes are on the crystal's structure and ground state.", "The magnetic order is undecided, since the lowest states are too close to rank with confidence."]}, "run_times": {"this_property": ["Our DFT code, r²SCAN single point with density of states (20 atoms, 432 k-points, 1,587-point k-mesh for the density of states, spin-polarised): 1.8 min on 16 vCPUs (AMD EPYC)."]}}